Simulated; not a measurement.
{"material": "amorphous SiO₂/largely crystalline HfO₂ with an oxide layer of 50% B and 50% La", "family": "dipole layers between amorphous silica and largely crystalline hafnia", "design": {"dopant": "B", "codopant": "La", "share": 50}, "added_cations_1e14_per_cm2": {"B": 3.63, "La": 3.63}, "method": "Learned potentials made this structure. NEP89 quenched the two films, and PET-MAD relaxed them, and then, with every mass set to 25 u, melted the middle of the stack at 5000 K, held it at 3200 K for 4.5 ps, cooled it to 1400 K in 9 ps and then to 100 K, and relaxed it. r²SCAN at 500 eV (PAW, Γ point, dipole correction) then relaxed it for up to 12 steps, towards 0.12 eV/Å. Atoms tagged 0 stayed where the potentials put them, and those tagged 2 moved as one body. The undoped stacks' and crystalline oxides' values were calculated beforehand in the DFT code, with the same PAW files. A threshold shift is the vacuum step of a blank, which is the same stack with a layer of HfO₂, less this stack's.", "check_against_measurements": "This method missed its check: for six elements, differences between mean shifts were 0.32 V off, where 0.25 was allowed and predicting no change gives 0.44. That supports a large change's direction, and not its size. The other quantities are unchecked.", "limits": "There is no silicon channel, gate metal or fixed charge, and the layer was put at the interface by hand. The potentials have no explicit long-range electrostatics. PET-MAD's energies favour large dipoles more than r²SCAN's do, so it probably exaggerates differences between layers. The slab's free faces can set its gap. The melt's height is fixed by an assumed volume for each oxide, which the added thickness mostly repeats.", "note": "This is one small glass. Its step scatters from glass to glass by 0.6 to 1.2 V, depending on the layer, so only the mean of many is a prediction. A state's shares are as the DFT code divides it among the atoms, and another division would give other shares.", "zero_of_the_shifts": "The blank only adds HfO₂ to HfO₂, which should shift nothing, yet its vacuum step lies 0.26 ± 0.05 V from that of the stack with no layer, for an unknown cause. So the zero of these shifts is unsure by about that much, and those from the blank were mostly more negative than the measured ones.", "threshold_shift_of_all_cells_V": {"mean": -0.439, "standard_error": 0.071, "cells": 127, "mean_from_the_stack_with_no_layer": -0.179}, "r2SCAN": {"vacuum_step_hafnia_less_silica_eV": -1.128, "slab_gap_eV": 4.512, "highest_filled_state_shares": {"O": 0.94, "Si": 0.0, "Hf": 0.04, "La": 0.01, "B": 0.0}, "lowest_empty_state_shares": {"O": 0.4, "Si": 0.0, "Hf": 0.6, "La": 0.0, "B": 0.0}, "threshold_shift_V": -0.768, "largest_force_left_eV_per_angstrom": 0.278, "dopants": {"B": {"effective_coordination_number": 2.96, "oxygen_bond_angstrom": 1.372, "share_of_its_oxygens_on_Si": 0.18, "share_of_its_oxygens_on_Hf": 0.73}, "La": {"effective_coordination_number": 4.8, "oxygen_bond_angstrom": 2.373, "share_of_its_oxygens_on_Si": 0.47, "share_of_its_oxygens_on_Hf": 0.71}}, "Si_O_Si_bridges": 42, "oxygens_on_one_Si": 12, "O_O_bonds": 0}, "structure_from_the_learned_potentials": {"cell_angstrom": [10.5, 10.5, 29.0], "elements": "O O O O Si Si O Si Si Si Si O O Si O O O O Si O O O Si O O O Si Si O Si Si Si Si O O O O Si O O O Si O Si O O O O Si O O O O O O Si Si O Si O O O O O Si O O O O Si O O Hf O O O O O O O O O O O O O O Hf O Hf O Hf O O Hf O O O O O Hf Hf O Hf O O O O O Hf O Hf Hf Hf O Hf O Hf O Hf O O O O O O Hf Hf Hf O Hf O O O Hf Hf Hf O O O O Hf Hf O O La O O La B O B O O O B B La O O O La O O", "tags": "11100110101111110100100100100100010101110111101110000011010011101010010111211112112221122211221212112121222222211222121212121112221211212112111211111111111111111111", "positions_angstrom": [[3.496, 5.387, 13.708], [10.193, 7.872, 12.736], [9.048, 5.724, 12.046], [1.158, 9.436, 7.263], [10.282, 9.322, 8.07], [2.079, 4.996, 14.356], [1.938, 9.284, 12.633], [3.871, 9.848, 6.578], [8.578, 4.167, 11.822], [7.702, 5.45, 6.529], [4.22, 0.079, 9.406], [3.436, 6.423, 10.467], [0.912, 6.288, 10.902], [0.393, 9.332, 12.994], [3.56, 0.843, 13.127], [0.318, 1.61, 10.243], [6.388, 6.367, 6.33], [1.932, 3.884, 10.928], [8.786, 3.986, 8.922], [4.925, 8.612, 6.408], [10.324, 4.096, 9.437], [4.45, 1.598, 8.899], [5.206, 7.167, 7.091], [8.251, 0.572, 10.399], [5.641, 7.363, 8.656], [8.546, 9.056, 5.49], [5.831, 8.153, 12.14], [4.771, 2.083, 7.386], [7.656, 3.997, 5.795], [2.139, 5.432, 10.265], [1.164, 9.407, 5.652], [3.706, 4.853, 7.986], [9.131, 0.048, 5.893], [4.902, 4.927, 9.145], [3.899, 6.18, 7.05], [7.96, 3.88, 10.336], [9.299, 10.493, 7.522], [5.625, 4.033, 16.216], [6.985, 9.298, 11.888], [0.81, 5.632, 13.503], [9.624, 7.906, 7.609], [9.848, 0.319, 10.578], [6.141, 7.569, 13.587], [6.753, 0.187, 10.981], [5.725, 10.088, 9.814], [0.422, 7.996, 5.244], [4.383, 8.86, 12.247], [5.875, 6.88, 11.114], [4.989, 6.421, 9.855], [3.931, 3.467, 7.154], [6.352, 2.299, 7.254], [4.395, 0.877, 6.343], [0.125, 0.099, 5.186], [2.744, 9.601, 5.393], [0.535, 2.207, 19.491], [0.457, 3.175, 10.649], [9.46, 7.758, 5.973], [10.083, 10.41, 12.122], [7.792, 2.586, 6.6], [8.871, 6.288, 5.753], [4.808, 5.37, 16.463], [6.042, 1.39, 11.742], [1.986, 5.603, 15.874], [8.246, 1.367, 5.61], [3.297, 10.069, 12.215], [8.867, 2.793, 7.811], [3.199, 0.029, 10.649], [2.251, 5.004, 8.685], [7.91, 5.144, 8.135], [0.044, 6.338, 12.287], [3.472, 9.816, 8.166], [10.376, 9.574, 9.658], [2.082, 2.351, 18.198], [6.901, 7.367, 16.052], [1.627, 9.317, 23.811], [0.472, 4.02, 17.679], [8.671, 5.761, 20.068], [0.727, 10.442, 16.686], [8.537, 2.413, 20.196], [6.869, 5.819, 23.814], [3.668, 9.278, 20.132], [3.393, 7.351, 18.011], [1.941, 7.566, 21.994], [9.685, 9.322, 23.762], [9.681, 5.826, 23.769], [7.874, 0.905, 14.472], [2.966, 8.891, 15.866], [5.722, 0.569, 23.383], [4.472, 4.076, 21.801], [8.314, 5.822, 22.292], [6.1, 8.116, 18.74], [4.515, 7.384, 19.696], [4.472, 0.569, 21.796], [7.197, 4.071, 21.998], [10.131, 7.601, 19.544], [7.196, 0.57, 21.998], [3.272, 5.781, 20.184], [4.428, 5.829, 23.759], [5.738, 5.673, 19.586], [0.667, 9.44, 19.505], [5.726, 4.07, 23.386], [4.444, 0.641, 19.711], [7.196, 7.571, 22.001], [4.584, 4.067, 19.664], [1.945, 0.569, 21.994], [9.724, 0.57, 21.808], [9.683, 2.32, 23.763], [6.87, 9.321, 23.814], [1.942, 4.073, 21.988], [3.06, 9.318, 22.278], [4.428, 9.322, 23.751], [9.977, 0.496, 19.779], [7.553, 9.354, 18.281], [0.479, 0.568, 23.389], [9.723, 4.073, 21.809], [5.721, 7.57, 23.387], [3.08, 4.073, 18.265], [0.48, 4.069, 23.39], [9.63, 3.351, 15.755], [0.477, 7.568, 23.392], [2.198, 2.346, 16.248], [1.626, 5.815, 23.812], [8.574, 9.323, 20.162], [1.626, 2.322, 23.805], [7.407, 9.923, 16.273], [3.224, 2.296, 20.104], [7.208, 2.119, 18.613], [3.062, 5.82, 22.281], [8.312, 9.321, 22.29], [4.429, 2.321, 23.75], [9.894, 4.15, 19.711], [6.87, 2.32, 23.81], [8.704, 0.636, 18.292], [5.753, 2.392, 20.016], [8.314, 2.32, 22.289], [2.124, 9.186, 17.545], [3.061, 2.322, 22.276], [5.747, 3.453, 17.777], [0.665, 5.754, 19.566], [9.724, 7.567, 21.808], [0.874, 7.547, 17.821], [1.996, 5.834, 17.904], [7.889, 2.967, 14.815], [4.471, 7.569, 21.798], [7.28, 1.809, 16.499], [4.56, 2.79, 12.836], [0.926, 1.215, 14.606], [6.122, 0.336, 18.653], [8.037, 8.385, 14.59], [0.606, 0.108, 15.357], [8.819, 7.776, 18.068], [7.509, 0.672, 15.767], [7.571, 3.703, 12.971], [8.713, 3.759, 17.98], [9.992, 3.341, 11.947], [1.67, 2.307, 15.026], [9.786, 3.694, 17.042], [7.243, 6.016, 17.846], [1.917, 3.349, 14.143], [3.044, 0.532, 18.214], [5.429, 3.02, 14.953], [4.377, 7.203, 15.227], [0.051, 9.554, 14.581], [7.174, 4.513, 15.868]]}, "structure_after_r2SCAN": {"cell_angstrom": [10.5, 10.5, 29.0], "elements": "O O O O Si Si O Si Si Si Si O O Si O O O O Si O O O Si O O O Si Si O Si Si Si Si O O O O Si O O O Si O Si O O O O Si O O O O O O Si Si O Si O O O O O Si O O O O Si O O Hf O O O O O O O O O O O O O O Hf O Hf O Hf O O Hf O O O O O Hf Hf O Hf O O O O O Hf O Hf Hf Hf O Hf O Hf O Hf O O O O O O Hf Hf Hf O Hf O O O Hf Hf Hf O O O O Hf Hf O O La O O La B O B O O O B B La O O O La O O", "tags": "11100110101111110100100100100100010101110111101110000011010011101010010111211112112221122211221212112121222222211222121212121112221211212112111211111111111111111111", "positions_angstrom": [[3.683, 5.036, 13.551], [10.326, 7.729, 12.799], [9.13, 5.648, 12.142], [1.158, 9.436, 7.263], [10.282, 9.322, 8.07], [2.245, 4.678, 14.185], [2.079, 9.073, 12.609], [3.871, 9.848, 6.578], [8.614, 4.119, 11.812], [7.702, 5.45, 6.529], [4.341, 0.035, 9.372], [3.477, 6.38, 10.486], [0.927, 6.243, 10.847], [0.55, 9.189, 13.043], [3.662, 0.648, 13.156], [0.441, 1.532, 10.273], [6.388, 6.367, 6.33], [1.96, 3.846, 10.906], [8.786, 3.986, 8.922], [4.925, 8.612, 6.408], [10.335, 4.031, 9.429], [4.45, 1.598, 8.899], [5.206, 7.167, 7.091], [8.394, 0.54, 10.448], [5.641, 7.363, 8.656], [8.546, 9.056, 5.49], [6.057, 8.005, 12.187], [4.771, 2.083, 7.386], [7.656, 3.997, 5.795], [2.179, 5.394, 10.264], [1.164, 9.407, 5.652], [3.706, 4.853, 7.986], [9.131, 0.048, 5.893], [4.92, 4.915, 9.122], [3.899, 6.18, 7.05], [7.97, 3.917, 10.332], [9.299, 10.493, 7.522], [5.783, 3.648, 16.096], [7.075, 9.163, 11.704], [0.995, 5.436, 13.396], [9.624, 7.906, 7.609], [9.976, 0.239, 10.636], [6.544, 7.348, 13.572], [6.87, 0.087, 10.888], [5.901, 10.115, 9.615], [0.422, 7.996, 5.244], [4.589, 8.652, 12.482], [5.948, 6.758, 11.119], [5.026, 6.394, 9.858], [3.931, 3.467, 7.154], [6.352, 2.299, 7.254], [4.395, 0.877, 6.343], [0.125, 0.099, 5.186], [2.744, 9.601, 5.393], [0.769, 1.547, 19.222], [0.496, 3.112, 10.626], [9.46, 7.758, 5.973], [10.275, 10.276, 12.152], [7.792, 2.586, 6.6], [8.871, 6.288, 5.753], [4.842, 4.884, 16.39], [6.113, 1.252, 11.666], [2.162, 5.16, 15.724], [8.246, 1.367, 5.61], [3.476, 9.84, 12.278], [8.867, 2.793, 7.811], [3.469, -0.217, 10.698], [2.251, 5.004, 8.685], [7.91, 5.144, 8.135], [0.161, 6.224, 12.275], [3.472, 9.816, 8.166], [10.437, 9.521, 9.654], [2.282, 1.603, 17.823], [6.879, 7.202, 16.334], [1.865, 8.624, 23.55], [0.692, 3.322, 17.37], [8.912, 5.094, 19.833], [1.103, 10.312, 16.719], [8.766, 1.712, 19.925], [7.107, 5.126, 23.553], [3.819, 8.625, 19.871], [3.676, 6.851, 17.756], [2.179, 6.874, 21.734], [9.923, 8.629, 23.501], [9.919, 5.133, 23.508], [8.156, 0.657, 14.122], [3.026, 8.391, 15.682], [5.96, -0.124, 23.122], [4.71, 3.383, 21.54], [8.552, 5.129, 22.031], [6.449, 7.509, 18.906], [4.747, 6.765, 19.49], [4.71, -0.124, 21.535], [7.435, 3.378, 21.738], [10.339, 6.99, 19.269], [7.434, -0.123, 21.737], [3.444, 5.149, 19.866], [4.666, 5.136, 23.498], [5.903, 4.998, 19.489], [0.913, 8.826, 19.248], [5.964, 3.378, 23.125], [4.712, -0.022, 19.456], [7.434, 6.878, 21.74], [4.762, 3.359, 19.411], [2.183, -0.124, 21.733], [9.962, -0.123, 21.547], [9.921, 1.627, 23.502], [7.108, 8.628, 23.553], [2.18, 3.38, 21.728], [3.298, 8.625, 22.017], [4.666, 8.628, 23.49], [10.159, -0.155, 19.501], [7.682, 8.679, 17.876], [0.717, -0.124, 23.128], [9.961, 3.38, 21.548], [5.959, 6.877, 23.126], [3.228, 3.36, 18.073], [0.718, 3.376, 23.129], [9.715, 3.092, 15.457], [0.715, 6.874, 23.132], [2.737, 1.954, 15.908], [1.864, 5.122, 23.552], [8.85, 8.608, 19.858], [1.864, 1.629, 23.544], [7.975, 9.438, 15.829], [3.458, 1.59, 19.856], [7.44, 1.457, 18.32], [3.3, 5.127, 22.02], [8.55, 8.628, 22.029], [4.667, 1.628, 23.489], [10.187, 3.442, 19.446], [7.108, 1.627, 23.549], [8.866, -0.059, 18.034], [5.983, 1.693, 19.732], [8.552, 1.627, 22.028], [2.385, 8.582, 17.462], [3.299, 1.629, 22.015], [5.992, 2.942, 17.59], [0.864, 5.085, 19.271], [9.962, 6.874, 21.547], [1.155, 6.94, 17.647], [2.321, 5.217, 17.744], [7.943, 2.621, 14.593], [4.709, 6.876, 21.537], [7.568, 1.277, 16.236], [4.618, 2.614, 12.754], [1.07, 0.971, 14.572], [6.308, -0.313, 18.247], [8.456, 7.437, 14.807], [0.845, -0.117, 15.384], [9.092, 7.133, 17.694], [7.909, 0.225, 15.391], [7.556, 3.652, 12.901], [8.935, 3.16, 17.761], [10.003, 3.26, 11.909], [1.967, 1.987, 14.827], [9.966, 3.179, 16.767], [7.456, 5.378, 17.915], [2.045, 3.05, 13.928], [3.396, -0.102, 17.928], [5.703, 2.647, 14.816], [4.574, 6.846, 15.17], [0.279, 9.309, 14.664], [7.3, 4.243, 15.763]]}, "run_times": ["melt and quench of 2 cells with the learned potential PET-MAD, 64 runs (164 atoms): 2,577 to 6,967 s each on 4 vCPUs (AMD EPYC, Intel Xeon).", "r²SCAN relaxation, 128 runs (164 atoms): 108 to 1,309 s each on 16 vCPUs (AMD EPYC, Intel Xeon).", "HSE06 single point, 4 runs (164 atoms): 462 to 639 s each on 16 vCPUs (AMD EPYC)."]}